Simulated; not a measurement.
{"formula": "Tl2CdBr4", "space_group": "Pbam", "property": "relaxed structure and formation energy", "method": {"name": "r²SCAN+rVV10", "program": "our DFT code"}, "notes": ["The values with spin–orbit coupling rest on a further run, with no atom moved. All the others leave it out. In our tests on six compounds, our DFT code and VASP differed by 0.01 eV per atom on average in the coupling's effect on the formation energy.", "The hull is built from a list of measured and predicted phases of these elements, in the same method. Most of those were relaxed by a learned potential and then loosely by DFT, which in a few left the potential's cell as it was.", "Without spin–orbit coupling, which lowers free atoms of Tl, Pb, Bi and Po, the cohesive energy is too high.", "A label such as Br1 counts that element's sites, in the structure's order.", "The formation energy is relative to hcp Tl, hcp Cd and solid Br₂.", "Without spin–orbit coupling, the gap in r²SCAN+rVV10 of a halide of Tl or Pb is typically about 10% too narrow.", "With spin–orbit coupling a gap in r²SCAN+rVV10 is usually too narrow, so it needn't be nearer the real one than the gap without."], "values": {"formation_energy_eV_per_atom": -0.987, "energy_above_hull_meV_per_atom": 25, "cohesive_energy_eV_per_atom": 2.7, "band_gap_eV": 3.03, "gap_is_direct": false, "least_direct_gap_eV": 3.19, "density_g_per_cm3": 6.2, "volume_Å3_per_atom": 32.17, "magnetic_order": "none", "formation_energy_with_spin_orbit_eV_per_atom": -0.936, "band_gap_with_spin_orbit_eV": 2.78, "least_direct_gap_with_spin_orbit_eV": 2.97, "dimensions_of_bonding": 3, "is_polar": false, "nearest_neighbours_Å": {"Cd–Br": 2.71, "Tl–Br": 3.24}, "neighbours": {"Tl": "7 Br at 3.24 to 3.52 Å", "Cd": "6 Br (2 at 2.71 and 4 at 2.84 Å) [CdBr₆ octahedron, angles 84 to 96°]", "Br1": "2 Cd at 2.84 Å (96° apart) and 3 Tl (1 at 3.42, 1 at 3.51 and 1 at 3.52 Å)", "Br2": "1 Cd at 2.71 Å and 4 Tl (2 at 3.24 and 2 at 3.25 Å)"}, "lowest_mixture_of_other_formulas": [{"formula": "Tl4CdBr6", "space_group": "P4/mnc", "share_of_atoms": 0.524, "formation_energy_eV_per_atom": -0.993, "structure_is_by_analogy": true}, {"formula": "TlCdBr3", "space_group": "Pnma", "share_of_atoms": 0.476, "formation_energy_eV_per_atom": -1.033, "structure_is_from": "the Materials Project"}], "energy_above_that_mixture_meV_per_atom": 25}, "structure": {"cell": {"a": 8.584, "b": 12.452, "c": 4.214}, "sites": [["Tl", "4g", 0.0811, 0.3291, 0], ["Cd", "2b", 0, 0, 0.5], ["Br", "4g", 0.199, 0.0672, 0], ["Br", "4h", 0.135, 0.8031, 0.5]], "relaxed_in": "r²SCAN+rVV10", "before_relaxation": {"source": "a calculated one, made by putting other elements into a structure from the Materials Project or the Crystallography Open Database and relaxing it with the learned potential PET-OMat", "space_group": "Pbam", "cell": {"a": 8.416, "b": 13.461, "c": 4.359}, "sites": [["Tl", "4g", 0.0826, 0.3247, 0], ["Cd", "2b", 0, 0, 0.5], ["Br", "4g", 0.2099, 0.0545, 0], ["Br", "4h", 0.1244, 0.81, 0.5]]}}, "notes_on_the_results": {"notes": ["DFT reaches this structure both by itself and after a learned potential has taken the relaxation's first steps. No distortion of lower symmetry was looked for, except any that an order of spins or orbitals brings, so the crystal may be unstable against one.", "Through its 7 Br, Tl shares faces with 2 Tl, edges with 3 Tl and 4 Cd, and corners with 6 Tl and 2 Cd. Through its 6 Br, Cd shares edges with 8 Tl and 2 Cd, and corners with 4 Tl.", "Another structure of this formula, one from Alexandria in space group P2_1/m, lies 33 meV per atom above the crystal.", "No moments survive from a start with parallel spins.", "The band gap is indirect, from Γ to the zone-boundary point k = (0, 0, 0.5). The least direct gap lies at the zone-boundary point k = (0, 0, 0.5). Here k is in the reciprocal axes of the conventional cell."], "on_the_method": {"known_error": "On compounds with a large volume per atom in our tests, it missed measured formation enthalpies by 0.06 eV per atom and volumes by 1.7% on average. Its competing phases and elements may have used any of our builds. Put on one zero, their energies agreed within 0.13 meV per atom in nine of ten, but about one magnetic run in fifty ended in another state."}}, "run_times": {"relaxation_and_ground_state": ["The learned potential PET-MAD, first guess at the structure, which DFT may not use (14 atoms): 13 s on 4 vCPUs (AMD EPYC).", "Our DFT code, r²SCAN+rVV10 single point, 3 runs (14 atoms): from 6 s (16 k-points) to 28 s (30 k-points, spin-polarised) on 4 vCPUs, summing to 58 s.", "Our DFT code, r²SCAN+rVV10 relaxation, 2 runs (14 atoms): 7 s (108 k-points, 2 steps) and 10 s (30 k-points, 7 steps) on 16 vCPUs (AMD EPYC).", "Our DFT code, r²SCAN+rVV10 relaxation, 2 runs (14 atoms, 16 k-points): 13 s (5 steps) and 14 s (4 steps) on 4 vCPUs (AMD EPYC).", "Our DFT code, r²SCAN+rVV10 single point with band energies, 2 runs (14 atoms, 30 k-points): 10 s (bands at 54 k-points) and 10 s (bands at 22 k-points) on 16 vCPUs.", "Our DFT code, r²SCAN+rVV10+SOC single point with band energies, 2 runs (14 atoms, 16 k-points): 8 s (bands at 12 k-points) and 33 s (with a search for the band edges over many further k-points) on 16 vCPUs.", "Together these used 27 vCPU-minutes."]}}